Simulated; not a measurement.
{"series": "Loss of F from PtFₙ as a radical, in the gas", "what_changes": "the number of ligands, n", "about": "These values are gathered from the members' own records, and the series may have further members that aren't given here. A pair of members is compared in the methods that have both. The methods disagree on it if two put it in opposite orders, each by more than any stated margin, and it's otherwise too close to tell if one is within that margin. Signs are counted likewise. A percentage is null where the mean size is within the margin. Agreement between methods doesn't show that they're right.", "quantities": [{"quantity": "the reaction's enthalpy at 298 K, in kJ/mol", "methods_and_checks": ["Single points, in Gaussian bases, on PBE0-D3(BJ) structures, with shared vibrational and spin–orbit terms. CCSD(T) is in a triple-zeta basis, with MP2's correction to quadruple zeta. A member may never have been made. The check that follows covers only the members that are marked as within it. On 30 measured transition metals' bond enthalpies (nearly all to F, Cl or methyl, and none of them to Zr or Hf), ωB97M-V is off by a mean of 18 kJ/mol (4.8%), and passes the marks that were set beforehand."], "members": [{"member": "PtF6", "note": "PtF6 has a degenerate ground state, whose spin–orbit lowering (about 36 kJ/mol to first order) is treated only roughly, and may be missed in part or wholly. Every method shares that error. The DFT code warned of PtF6 in CCSD(T) (reference not lowest), so that method's value is less sure.", "ωB97M-V": 183.4, "PBE0-D3(BJ)": 210.2, "r²SCAN-D4": 271.7, "ωB97M(2)": 201.2, "CCSD(T)": 183.8}, {"member": "PtF5", "note": "PtF4 has a degenerate ground state, whose spin–orbit lowering (about 20 kJ/mol to first order) is treated only roughly, and may be missed in part or wholly. Every method shares that error. The DFT code warned of PtF4 in CCSD(T) (reference not lowest), so that method's value is less sure.", "ωB97M-V": 125.5, "PBE0-D3(BJ)": 127.0, "r²SCAN-D4": 153.7, "ωB97M(2)": 134.3, "CCSD(T)": 126.9}, {"member": "PtF4", "note": "PtF4 has a degenerate ground state, whose spin–orbit lowering (about 20 kJ/mol to first order) is treated only roughly, and may be missed in part or wholly. Every method shares that error. The DFT code warned of PtF4 in CCSD(T) (reference not lowest), so that method's value is less sure.", "ωB97M-V": 269.2, "PBE0-D3(BJ)": 287.7, "r²SCAN-D4": 337.5, "ωB97M(2)": 277.5, "CCSD(T)": 269.8}, {"member": "PtF3", "note": "PtF2 has a degenerate ground state, whose spin–orbit lowering (about 9 kJ/mol to first order) is treated only roughly, and may be missed in part or wholly. Every method shares that error.", "ωB97M-V": 222.4, "PBE0-D3(BJ)": 218.8, "r²SCAN-D4": 235.5, "ωB97M(2)": 223.8, "CCSD(T)": 206.5}, {"member": "PtF2", "note": "PtF2 has a degenerate ground state, whose spin–orbit lowering (about 9 kJ/mol to first order) is treated only roughly, and may be missed in part or wholly. Every method shares that error. Its own record has more doubts.", "ωB97M-V": 413.6, "PBE0-D3(BJ)": 428.2, "r²SCAN-D4": 481.7, "ωB97M(2)": 423.5, "CCSD(T)": 432.8}, {"member": "PtF", "note": "Pt has a degenerate ground state, whose spin–orbit lowering (about 50 kJ/mol to first order) is treated only roughly, and may be missed in part or wholly. Every method shares that error. In ωB97M-V the broken-symmetry singlet (a mixture of spins, with ⟨S²⟩ = 0.64 in ωB97M-V) of Pt is only 10 kJ/mol higher, which is too little to be sure of its spin. Its own record has more doubts.", "ωB97M-V": 307.4, "PBE0-D3(BJ)": 289.3, "r²SCAN-D4": 308.9, "ωB97M(2)": 302.2, "CCSD(T)": 290.0}], "agreement": {"margin": 4.0, "all methods": {"on_each_member's_sign": {"agree": 6, "disagree": 0}, "on_each_pair's_order": {"agree": 13, "disagree": 2}}, "PBE0-D3(BJ) against ωB97M-V": {"on_each_member's_sign": {"agree": 6, "disagree": 0}, "on_each_pair's_order": {"agree": 14, "disagree": 0, "too_close_to_tell": 1}, "mean_difference": 6.62, "mean_absolute_difference_as_percent_of_the_mean_size": 5.5, "mean_absolute_difference_in_changes_between_members_as_percent_of_their_mean_size": 16.3}, "r²SCAN-D4 against ωB97M-V": {"on_each_member's_sign": {"agree": 6, "disagree": 0}, "on_each_pair's_order": {"agree": 13, "disagree": 2}, "mean_difference": 44.6, "mean_absolute_difference_as_percent_of_the_mean_size": 17.6, "mean_absolute_difference_in_changes_between_members_as_percent_of_their_mean_size": 34.4}, "ωB97M(2) against ωB97M-V": {"on_each_member's_sign": {"agree": 6, "disagree": 0}, "on_each_pair's_order": {"agree": 15, "disagree": 0}, "mean_difference": 6.83, "mean_absolute_difference_as_percent_of_the_mean_size": 3.4, "mean_absolute_difference_in_changes_between_members_as_percent_of_their_mean_size": 7.6}, "CCSD(T) against ωB97M-V": {"on_each_member's_sign": {"agree": 6, "disagree": 0}, "on_each_pair's_order": {"agree": 15, "disagree": 0}, "mean_difference": -1.95, "mean_absolute_difference_as_percent_of_the_mean_size": 3.6, "mean_absolute_difference_in_changes_between_members_as_percent_of_their_mean_size": 12.6}}}, {"quantity": "the length of the bond that breaks, in Å", "methods_and_checks": ["Relaxed in PBE0-D3(BJ), in the DFT code. On 33 measured gas-phase bond lengths, PBE0-D3(BJ) is off by a mean of 0.009 Å (0.5%), and passes the marks that were set beforehand."], "members": [{"member": "PtF6", "PBE0-D3(BJ)": 1.853}, {"member": "PtF5", "PBE0-D3(BJ)": 1.855}, {"member": "PtF4", "PBE0-D3(BJ)": 1.865}, {"member": "PtF3", "PBE0-D3(BJ)": 1.867}, {"member": "PtF2", "PBE0-D3(BJ)": 1.821}, {"member": "PtF", "PBE0-D3(BJ)": 1.88}]}]}